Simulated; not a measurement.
{"formula": "CuAl", "space_group": "C2/m", "property": "plasma frequency and Fermi velocity", "method": {"name": "r²SCAN", "program": "The DFT code and BoltzTraP2 26.3.1", "known_error": "In our tests on 28 metals, its plasma frequencies missed the measured ones by 13% in the median and were mostly too high, most of all in the magnets Fe and FeSn, at 1.7 and 2.6 times the measured."}, "notes": ["BoltzTraP2 interpolated the bands from 3007 irreducible k-points. The sums over the Fermi surface are at 300 K, without spin–orbit coupling. The plasma frequency is Drude's, unscreened. All electrons are taken to have one mean free path λ, which isn't calculated. Correlations that make electrons heavier are left out.", "The remaining notes are on the crystal's structure and ground state.", "A crystal with this formula and space group has been made, but this one began from another, predicted structure, and needn't have the same arrangement of atoms."], "structure": {"cell": {"a": 9.453, "b": 2.748, "c": 4.421, "beta": 114.21}, "sites": [["Cu", "4i", 0.1305, 0, 0.3019], ["Al", "4i", 0.382, 0, 0.1982]], "relaxed_in": "r²SCAN", "starting_structure": "a calculated one from the Alexandria database"}, "values": {"plasma_frequency_eV": 6.44, "rms_fermi_velocity_1e5_m_per_s": 9.44, "resistivity_times_mean_free_path_1e-16_ohm_m2": 12.0, "lowest_plasma_frequency_eV": 5.91, "highest_plasma_frequency_eV": 7.21, "resistivity_times_mean_free_path_along_best_axis_1e-16_ohm_m2": 10.0, "resistivity_times_mean_free_path_along_worst_axis_1e-16_ohm_m2": 14.1}, "ground_state": {"method": "r²SCAN", "program": "dft", "energy_above_hull_meV_per_atom": 66, "magnetic_order": "none"}, "notes_on_the_results": {"notes": ["The plasma frequency is 7.21 eV normal to the bc plane, 6.13 along c and 5.91 along b, with a root mean square of 6.44. On their own k-mesh, these sums have 0.23 states per eV and atom at the Fermi level.", "The resistivity times λ is 10.0 × 10⁻¹⁶ Ω m² at 5° from the normal to the bc plane, 12.6 along b and 14.1 at 5° from c, with a harmonic mean of 12.0.", "The remaining notes are on the crystal's structure and ground state.", "The crystal lies 66 meV per atom above another structure of this formula, a measured one (COD 9017528) in space group C2/m too but with its atoms arranged differently."]}, "run_times": {"this_property": ["r²SCAN single point with band energies, 3 runs (4 atoms, 800 k-points): from 14 s (bands at 320 k-points) to 16 s (bands at 429 k-points) on 4 vCPUs (AMD EPYC), summing to 45 s.", "r²SCAN single point with band energies, 3 runs (4 atoms, 800 k-points): from 7 s (bands at 1,074 k-points) to 13 s (bands at 1,503 k-points) on 16 vCPUs (AMD EPYC), summing to 28 s.", "BoltzTraP2, band interpolation and Boltzmann transport, 3 runs (4 atoms, 4 bands): from 7 s (429 irreducible k-points) to 39 s (3,007 irreducible k-points) on 4 vCPUs (AMD EPYC), summing to 54 s.", "Together these used 14 vCPU-minutes."]}}